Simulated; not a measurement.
{"formula": "ZnMnSeS", "space_group": "R3m", "property": "refractive index and optical absorption", "method": {"name": "r²SCAN by independent particles, moved to HSE06's gap, without excitons, local fields, phonons or spin–orbit coupling", "program": "dft", "known_error": "We have no test on magnets, and in our tests on 54 other crystals with direct gaps over 1.2 eV, it missed the refractive index measured below the gap by 3% on average."}, "notes": ["In a magnet one shift for all transitions is crude, and those within an ion's own shell, which colour many such crystals, are missing. Its magnetic order, with its orbitals, has less symmetry than the given structure, and so adds to any difference between polarisations. Domains, or warmth, would average that part out.", "The onsets share the error of HSE06's gap. In our tests on eight chalcogenides of divalent manganese, HSE06 missed the measured gap by 0.3 eV on average, and was about 1 eV too narrow in the one oxide.", "The remaining notes are on the crystal's structure and ground state.", "A non-collinear magnetic order, of which none was calculated, may be lower.", "r²SCAN can choose the wrong magnetic order, or give one to a crystal that really has none."], "caution": "Some of these results are doubtful; see the notes after them.", "values": {"refractive_index_at_long_wavelengths": 2.38, "electronic_permittivity": 5.66, "refractive_index_at_589_nm": 2.52, "refractive_index_at_589_nm_by_polarisation": {"across c": 2.54, "along c": 2.49}, "birefringence_at_long_wavelengths": 0.052, "birefringence_at_589_nm": 0.07, "abbe_number": 12, "onset_of_direct_absorption_at_1_per_μm_eV": 3.07, "onset_above_band_gap_eV": 0.11, "onset_of_direct_absorption_at_10_per_μm_eV": 3.62, "direct_absorption_at_589_nm_per_μm": 0, "efficiency_of_an_ideal_solar_cell_0.5_μm_thick_by_direct_absorption_percent": 4.0}, "structure": {"cell": {"a": 3.969, "c": 19.498}, "sites": [["Zn", "3a", 0, 0, 0], ["Mn", "3a", 0, 0, 0.4921], ["Se", "3a", 0, 0, 0.6227], ["S", "3a", 0, 0, 0.12]], "relaxed_in": "r²SCAN", "starting_structure": "a calculated one from the Alexandria database"}, "ground_state": {"method": "r²SCAN", "program": "dft", "energy_above_hull_meV_per_atom": 18, "magnetic_order": "antiferromagnetic"}, "notes_on_the_results": {"notes": ["Every transition is moved up by 0.66 eV, which makes the least direct gap 2.96 eV, as in HSE06. That is also its band gap.", "The transition across r²SCAN's least direct gap is allowed: its Kane energy 2|p|²/m is 2.63 eV, as a mean over polarisations (3.9 across c and 0.00 along c).", "Some polarisation reaches 1 per μm at 2.98 eV, and at 3.25 eV all of them do, a spread of 0.27 eV. By axis, it is first reached at 3.02 eV across c and 3.25 eV along c.", "Up to 10 eV, the mean ε₂, smoothed by 0.1 eV, has peaks of 6.2 at 4.6 eV, 8.1 at 6.4 eV and 7.0 at 8.0 eV.", "Sunlight (AM1.5G) offers 2.1 mA/cm² above the band gap of 2.96 eV, of which a film 500 nm thick on a mirror, with no reflection at its front, absorbs 1.6. With only the radiative loss of a perfect absorber with that gap, a film's efficiency would be 4.0%.", "The order of its spins splits polarisations that the given structure makes alike, so the spread of the onsets is unsure, and the birefringence may owe something to that order.", "The remaining notes are on the crystal's structure and ground state.", "In its magnetic order, a distortion strains the crystal by up to 0.4%, which is averaged out in the structure that is given.", "Without a U, the gap in r²SCAN of a compound with moments on an open d shell can be several times too narrow."]}, "run_times": {"this_property": ["HSE06 single point with band energies (8 atoms, 48 k-points, bands at 2 k-points, spin-polarised): 49 s on 16 vCPUs (AMD EPYC).", "r²SCAN single point with independent-particle optics (8 atoms, 256 k-points, 64-point k-mesh for the optics, 93 bands, k·p interpolation between the k-points, spin-polarised): 47 s on 16 vCPUs (AMD EPYC).", "r²SCAN single point with independent-particle optics (8 atoms, 256 k-points, 1 k-point for the optics, 24 empty bands, spin-polarised): 39 s on 16 vCPUs (AMD EPYC).", "Together these used 36 vCPU-minutes."]}}